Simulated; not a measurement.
{"formula": "Li3CrH6", "space_group": "R-3c", "property": "refractive index and optical absorption", "method": {"name": "r²SCAN by independent particles, moved to HSE06's gap, without excitons, local fields, phonons or spin–orbit coupling", "program": "dft", "known_error": "We have no test on magnets, and in our tests on 54 other crystals with direct gaps over 1.2 eV, it missed the refractive index measured below the gap by 3% on average."}, "notes": ["In a magnet one shift for all transitions is crude, and those within an ion's own shell, which colour many such crystals, are missing.", "HSE06 can open a false gap in a magnetic chalcogenide, pnictide or intermetallic compound of V, Cr, Fe, Co or Ni that is really a metal, or make a real gap far too wide: in one of our tests three times the measured one.", "The onsets share the error of HSE06's gap. In our tests on 44 magnetic insulators of 3d metals, HSE06 missed the measured gap, mostly an edge of absorption, by 0.7 eV on average, and was usually too wide.", "The remaining notes are on the crystal's structure and ground state.", "r²SCAN can choose the wrong magnetic order, or give one to a crystal that really has none."], "caution": "The crystal's structure or ground state is in some doubt; see the notes after the results.", "values": {"refractive_index_at_long_wavelengths": 1.87, "electronic_permittivity": 3.5, "refractive_index_at_589_nm": 1.93, "refractive_index_at_589_nm_by_polarisation": {"across c": 1.94, "along c": 1.9}, "birefringence_at_long_wavelengths": 0.045, "birefringence_at_589_nm": 0.049, "abbe_number": 21, "onset_of_direct_absorption_at_1_per_μm_eV": 4.44, "onset_above_band_gap_eV": 0.48, "onset_of_direct_absorption_at_10_per_μm_eV": 5.09, "direct_absorption_at_589_nm_per_μm": 0, "efficiency_of_an_ideal_solar_cell_0.5_μm_thick_by_direct_absorption_percent": 0.0}, "structure": {"cell": {"a": 8.019, "c": 9.655}, "sites": [["Li", "18e", 0.3041, 0, 0.25], ["Cr", "6b", 0, 0, 0], ["H", "36f", 0.0597, 0.2027, 0.4065]], "relaxed_in": "r²SCAN", "starting_structure": "a calculated one from the Alexandria database"}, "ground_state": {"method": "r²SCAN", "program": "dft", "energy_above_hull_meV_per_atom": 23, "magnetic_order": "antiferromagnetic"}, "notes_on_the_results": {"notes": ["Every transition is moved up by 1.14 eV, which makes the least direct gap 4.25 eV, as in HSE06. The band gap in HSE06 is 3.96 eV, and without phonons nothing is absorbed between the two.", "The transition across r²SCAN's least direct gap is weak: its Kane energy 2|p|²/m is 0.01 eV, as a mean over polarisations (0.00 across c and 0.04 along c). The first transition at that point whose mean Kane energy is 1 eV or more lies 1.25 eV higher.", "Some polarisation reaches 1 per μm at 4.39 eV, and at 4.49 eV all of them do, a spread of 0.09 eV. By axis, it is first reached at 4.49 eV across c and 4.39 eV along c.", "Up to 11 eV, the mean ε₂, smoothed by 0.1 eV, has a peak of 6.2 at 6.5 eV.", "The remaining notes are on the crystal's structure and ground state.", "The crystal lies 23 meV per atom above another structure of this formula, one from our own calculations in space group R-3.", "Without a U, the gap in r²SCAN of a compound with moments on an open d shell can be several times too narrow."]}, "run_times": {"this_property": ["HSE06 single point with band energies (40 atoms, 16 k-points, bands at 2 k-points, spin-polarised): 48 s on 16 vCPUs (Intel Xeon).", "r²SCAN single point with independent-particle optics (40 atoms, 128 k-points, 170 bands, k·p interpolation between the k-points, spin-polarised): 93 s on 16 vCPUs (Intel Xeon).", "r²SCAN single point with independent-particle optics (40 atoms, 128 k-points, 1 k-point for the optics, 75 empty bands, spin-polarised): 35 s on 16 vCPUs (Intel Xeon).", "Together these used 47 vCPU-minutes."]}}